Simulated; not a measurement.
{"formula": "KB3N2H12", "space_group": "Cmcm", "property": "effective masses", "method": {"name": "r²SCAN without spin–orbit coupling or phonons, as the bare bands' conductivity masses, averaged over each edge's carriers at 300 K", "program": "The DFT code and BoltzTraP2 26.3.1", "known_error": "In our tests against HSE06 with spin–orbit coupling, r²SCAN's mean masses were 8% off for the electrons of 12 semiconductors and 13% off for the holes of nine, which were mostly too light."}, "notes": ["A carrier's mass is the harmonic mean over directions.", "The distance to the next band is the least at one k-point, among the states within 0.1 eV of the edge.", "Values are capped at 50 mₑ. A heavier mass is only rough, and the interpolation's noise can make it far too light.", "Coordinates of k are in the reciprocal axes of the conventional cell.", "The remaining notes are on the crystal's structure and ground state.", "The gap in r²SCAN is typically 20 to 30% too narrow, by our tests."], "caution": "The crystal's structure or ground state is in some doubt; see the notes after the results.", "structure": {"cell": {"a": 5.132, "b": 7.313, "c": 19.092}, "sites": [["K", "4a", 0, 0, 0], ["B", "4c", 0, 0.273, 0.25], ["B", "8f", 0, 0.2678, 0.1132], ["N", "8f", 0, 0.3925, 0.1811], ["H", "8f", 0, 0.1068, 0.1303], ["H", "8g", 0.1967, 0.1813, 0.25], ["H", "16h", 0.157, 0.4777, 0.1804], ["H", "16h", 0.195, 0.2956, 0.0779]], "relaxed_in": "r²SCAN", "starting_structure": "a measured one from the Crystallography Open Database"}, "values": {"electron_mass_mₑ": 0.8, "electron_masses_by_direction_mₑ": {"along a": 0.51, "along b": 1.1, "along c": 1.1}, "electron_density_of_states_mass_mₑ": 0.84, "effective_density_of_conduction_states_at_300_K_per_cm3": 1.9e+19, "conduction_bottom_at": "zone-boundary point k = (0, 1, 0)", "distance_to_the_next_conduction_band_eV": 0.0, "hole_mass_mₑ": 2.0, "hole_masses_by_direction_mₑ": {"along a": 1.2, "along b": 1.5, "along c": "over 50"}, "hole_density_of_states_mass_mₑ": 2.8, "effective_density_of_valence_states_at_300_K_per_cm3": 1.2e+20, "valence_top_at": "zone-boundary point k = (0, 1, 0)", "distance_to_the_next_valence_band_eV": 0.0}, "ground_state": {"method": "r²SCAN", "program": "dft", "energy_above_hull_meV_per_atom": 67, "magnetic_order": "none"}, "notes_on_the_results": {"notes": ["Holes, whose edge lies at the zone-boundary point k = (0, 1, 0): 1.23 mₑ along a, 1.47 along b and 120 along c, with a harmonic mean of 2.00. Their density-of-states mass, with all bands and valleys, is 2.79 mₑ. At the edge's own wavevector, the next band lies 0.01 eV lower. Among the states within 0.1 eV of the edge, that vertical distance falls to zero.", "The remaining notes are on the crystal's structure and ground state.", "Its volume ends 7% larger and its cell's a ends 9% longer than in the measured structure from which it began, which is beyond the usual error."]}, "run_times": {"this_property": ["r²SCAN single point with band energies, 6 runs (36 atoms, 32 k-points): from 7 s (bands at 43 k-points) to 14 s (bands at 320 k-points) on 16 vCPUs (AMD EPYC), summing to 63 s.", "BoltzTraP2, band interpolation and Boltzmann transport (36 atoms, 6 bands, 307 irreducible k-points): 10 s on 4 vCPUs (Intel Xeon).", "Together these used 17 vCPU-minutes."]}}